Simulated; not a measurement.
{"formula": "AlTi7N8", "space_group": "Fm-3m", "property": "vacancy", "of": {"defect": "N vacancy", "site": ["N", "8c", 0.25, 0.25, 0.25], "charge": 0}, "method": {"name": "r²SCAN supercell, relaxed in a fixed cell", "program": "dft", "known_error": "In 25 pure metals the vacancy's energy was 0.3 eV from the measured one on average and up to 1.1 eV off; no alloy or metallic compound was checked, and of magnetic compounds only two oxides, whose O vacancies were 0.3 and 0.9 eV too high."}, "notes": ["It is in a supercell of 96 atoms that repeats every 10.3 Å.", "In the compound the chemical potential of N is at most its element's, and wherever it is lower, the vacancy costs less by as much.", "An element's sites are numbered in the order in which the structure lists them."], "values": {"formation_energy_with_its_atom_put_in_its_element_eV": 2.98, "the_same_with_no_atom_moved_eV": 3.24, "element_as": "N₂ molecules", "change_of_net_moment_muB": 0.0}, "structure": {"cell": {"a": 8.427}, "sites": [["Al", "4a", 0, 0, 0], ["Ti", "4b", 0.5, 0.5, 0.5], ["Ti", "24d", 0, 0.25, 0.25], ["N", "8c", 0.25, 0.25, 0.25], ["N", "24e", 0.2422, 0, 0]], "relaxed_in": "r²SCAN", "starting_structure": "an ordered model of a disordered alloy, made by putting other elements into a structure from the Materials Project or the Crystallography Open Database and relaxing it with the learned potential PET-OMat"}, "ground_state": {"method": "r²SCAN", "program": "dft", "energy_above_hull_meV_per_atom": 72, "magnetic_order": "none"}, "notes_on_the_results": {"notes": ["Of the sites that DFT relaxed, the cheapest is N1.", "Relaxing moves the nearest atoms: 6 Ti by 0.07 Å outwards on average.", "A learned potential (PET-OMat) gave DFT its first guesses, and found no other low minimum by pushing the atoms around this vacancy. Also relaxed: N2, 0.41 eV higher (its largest move is Ti's 0.06 Å). That comparison is only on the relaxation's coarser k-points."]}, "run_times": {"this_property": ["The learned potential PET-OMat, relaxations of a supercell with a vacancy (95 atoms, 2 defect positions): 37 s on 16 vCPUs (Intel Xeon).", "r²SCAN relaxation in a fixed cell, 3 runs (3×3×3 k-mesh): from 78 s (96 atoms, 4 steps) to 98 s (95 atoms, 5 steps) on 16 vCPUs (AMD EPYC), summing to 4.5 min.", "r²SCAN single point, 7 runs (95 atoms): from 59 s (3×3×3 k-mesh) to 3.4 min (192 k-points) on 16 vCPUs (AMD EPYC), summing to 13 min.", "r²SCAN single point, 2 runs (16 atoms): 10 s (162 k-points) and 58 s (1,152 k-points) on 4 vCPUs (AMD EPYC).", "Together these used 4.9 vCPU-hours.", "Its runs, timed or not, include those on the perfect crystal, but not any shared ones behind its element's energy."]}}